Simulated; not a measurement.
{"material": "amorphous GeO₂", "defect": "Mo in place of Ge", "method": "These results are calculated by density functional theory, in the hybrid HSE06 unless a key names another functional. The film is modelled by 6 periodic cells, with no surface, which were chosen from 11 for a low energy and a wide gap. First the learned potential PET-MAD-S 1.6 quenched them from the melt at about 60 K/ps, with springs to keep hot anions from pairing. r²SCAN then aged each by keeping whichever of over 100 local disturbances lowered it, and r²SCAN+rVV10 relaxed it to zero stress. Plain r²SCAN then relaxed its atoms once more. Each site is a random Ge atom of a cell. The film only relaxes about the defect, and isn't melted or annealed with it, so an impurity that was there during growth may be bonded otherwise. Our plane-wave PAW DFT code relaxed each charge at fixed volume and spin, first in r²SCAN (500 eV) from distorted starts and from the neighbouring charges' structures, and then in HSE06 (450 eV) from the best of those, at the k-point (¼, ¼, ¼), with Γ too for the band edges. Spin–orbit coupling and zero-point motion are left out. Charged cells have Kumagai and Oba's correction, and vertical levels that of Gake et al., both in our own code, with the film's dielectric constants from perturbation theory in r²SCAN, at Γ in one to three of its cells.", "known_error": "In our tests, mostly on vacancies, H and main-group guests in oxides and nitrides, a site's thermodynamic level in HSE06 moved by 0.05 eV in VASP at the same structures (root mean square), by 0.2 in a cell four times as large, and by 0.2 with 60% more starts, which moved a mean of six sites by 0.1. Most hardly moved, and a few by 1 eV or more. Those starts moved HSE06's vertical levels by 0.4 eV, and formation energies in both HSE06 and r²SCAN by 0.2, apart from two sites in Si₃N₄. Where we compared them, HSE06's gaps of such cells lay from about 1.5 eV under measured ones (SiO₂ and AlN) to about 1 over (Nb₂O₅), so whether a level near an edge is in a real film's gap isn't settled.", "check_against_measurements": "In HSE06, eleven vertical levels in amorphous oxides were 0.9 eV from measured absorption, photoemission and detrapping energies (root mean square), which misses our bar of 0.6, though an absorption also has the attraction that these leave out. The error in a change was 1.2 eV, against 2.1 for predicting none. HSE06's thermodynamic levels in two silicate glasses failed against redox potentials in melts: under 80% of pairs were in order, and changes were worse than predicting none. A melt compensates each charge and these cells don't, and the errors follow the defect's charge, by about 1 eV for each unit.", "definitions": "A level is the Fermi level at which two relaxed charges are equal in energy, whatever barrier lies between them. A vertical level keeps the atoms of its first charge, and has no attraction between electron and hole. Each method's edges are its own highest filled and lowest empty levels of the same cell with nothing added. They can be tail states, and they and the film's own traps can lie on the miscoordinated atoms that a fast quench leaves. U is the level at which a charge gains an electron less that at which it loses one. It is given only at sites where every carrier is on or beside the defect, and the spin on the Mo changes in both steps with no bond between anions made or broken, so its mean needn't be the difference of the mean levels. A carrier counts as spread if under about half of it lies in a sphere of 15 atoms' volume. So small a cell can't hold a shallow, hydrogen-like state. A state with no unpaired electron is spin-restricted. Each method has its own state of each charge, which is the lowest that it found, except that one with a spread carrier has to be 0.7 eV lower to count, and one with a carrier trapped elsewhere 0.5 eV. Charges that weren't tried can be lower, as the film itself can trap further carriers. A bond is any contact within 0.45 Å of the covalent radii's sum that no third atom bridges at over 80°. Formation energies have the Fermi level at the method's own valence edge, and exchange atoms with bcc Mo and Ge. They leave out what the glass itself gained, where undoing the defect shows a gain. If the Mo held all the change, its formal valence would be the charge plus 4. An atom's spin or share is that in its Voronoi cell.", "charges_tried": ["+2", "+1", "0", "−1"], "site": "5 of 6", "place_angstrom": [4.34, 6.1, 3.84], "bonds_of_the_Ge_that_was_there_in_r2scan": "O at 1.74, O at 1.74, O at 1.76, O at 1.77 Å", "the_host_cells_atoms_by_number_of_bonds_in_r2scan": {"Ge": {"4": 36}, "O": {"2": 72}}, "structure_before_relaxing_made_from_the_r2scan_host": {"lattice_angstrom": [[12.326, -0.205, -0.277], [-0.206, 11.805, -0.128], [-0.279, -0.127, 11.4]], "positions_angstrom": {"Ge1": [3.3, 0.14, 9.24], "Ge2": [2.19, 4.35, 8.9], "Ge3": [5.08, 2.06, 2.57], "Ge4": [4.16, 5.97, 7.0], "Ge5": [8.89, 7.92, 3.61], "Ge6": [11.45, 9.47, 8.55], "Ge7": [5.05, 1.23, 6.77], "Ge8": [4.36, 2.43, 10.8], "Ge9": [7.1, 5.72, 4.65], "Ge10": [1.97, 9.57, 7.82], "Ge11": [6.59, 3.94, 7.17], "Ge12": [1.63, 4.59, 3.51], "Ge13": [11.07, 9.94, 3.8], "Ge14": [8.91, 7.89, 9.43], "Ge15": [0.25, 2.47, 1.56], "Ge16": [8.96, 4.91, 8.85], "Ge17": [4.72, 11.15, 3.91], "Ge18": [4.97, 8.71, 7.75], "Ge19": [1.49, 6.27, 11.2], "Ge20": [6.52, 8.93, 5.05], "Ge21": [4.21, 7.78, 1.2], "Ge22": [-0.07, 11.8, -0.16], "Ge23": [9.91, 2.14, 8.42], "Ge24": [1.78, 11.07, 4.94], "Ge25": [0.57, 1.84, 8.25], "Ge26": [-0.16, 6.57, 2.27], "Ge27": [1.33, 9.04, 0.97], "Ge28": [6.85, 10.15, 9.62], "Ge29": [10.08, 4.5, 0.68], "Ge30": [7.22, 1.48, 10.13], "Ge31": [10.77, -0.15, 6.56], "Ge32": [2.85, 2.35, 4.96], "Ge33": [10.52, 0.23, 1.87], "Ge34": [8.05, 2.21, 1.78], "Ge35": [7.4, 8.48, 0.58], "O36": [3.23, 10.33, 4.32], "O37": [3.37, 3.57, 9.93], "O38": [3.03, 5.42, 2.92], "O39": [0.95, 1.52, 0.26], "O40": [9.11, 6.57, 8.31], "O41": [0.83, 5.72, 1.1], "O42": [0.9, 7.92, 10.92], "O43": [11.26, 3.22, 0.68], "O44": [4.82, 0.31, 2.57], "O45": [10.51, 10.1, 7.22], "O46": [8.13, 7.38, 10.91], "O47": [8.25, 8.95, 4.89], "O48": [11.92, 1.11, 2.44], "O49": [7.26, 4.5, 8.68], "O50": [7.61, 4.64, 5.91], "O51": [4.96, 4.43, 6.87], "O52": [0.27, 5.69, 3.72], "O53": [1.84, 3.76, 5.03], "O54": [7.19, -0.01, 9.24], "O55": [3.48, 6.52, 0.2], "O56": [4.59, 0.12, 8.04], "O57": [5.86, 2.55, 9.88], "O58": [3.05, 9.11, 1.33], "O59": [0.45, 8.76, 8.11], "O60": [2.81, 5.73, 8.04], "O61": [5.49, 0.42, 5.3], "O62": [8.57, 6.21, 3.86], "O63": [5.26, 9.51, 9.26], "O64": [1.95, 0.91, 4.52], "O65": [11.51, 1.82, 9.05], "O66": [6.77, 2.4, 2.94], "O67": [8.04, 8.41, 2.18], "O68": [6.19, 7.2, 5.11], "O69": [1.93, 1.17, 9.05], "O70": [0.47, 10.14, 4.3], "O71": [5.85, 9.59, 6.51], "O72": [3.6, 6.4, 5.4], "O73": [4.69, 7.49, 2.85], "O74": [10.52, 8.55, 9.69], "O75": [5.76, 5.04, 3.75], "O76": [10.76, 0.04, 0.12], "O77": [9.85, 3.79, 7.83], "O78": [0.74, 10.65, 0.89], "O79": [4.7, 2.92, 1.1], "O80": [6.48, 2.19, 7.13], "O81": [3.96, 0.72, 10.73], "O82": [5.35, 7.01, 7.78], "O83": [0.32, 8.25, 2.21], "O84": [8.77, 2.19, 9.74], "O85": [7.5, 10.12, -0.07], "O86": [5.73, 8.04, 0.39], "O87": [-0.04, 0.96, 6.87], "O88": [5.91, 9.89, 3.72], "O89": [9.18, 1.11, 2.51], "O90": [10.6, 8.24, 3.83], "O91": [9.54, 0.94, 7.18], "O92": [7.43, 1.29, 0.43], "O93": [7.95, 9.15, 8.67], "O94": [2.52, 10.31, 9.31], "O95": [3.27, 8.54, 7.31], "O96": [9.59, 4.95, 10.46], "O97": [1.19, 3.42, 7.83], "O98": [1.78, 10.89, 6.68], "O99": [1.07, 5.17, 9.96], "O100": [1.54, 3.29, 2.34], "O101": [10.51, 5.95, 1.6], "O102": [3.54, 2.09, 6.54], "O103": [10.4, 10.38, 2.26], "O104": [-0.26, 11.12, 9.6], "O105": [10.32, 11.2, 4.77], "O106": [8.61, 3.82, 1.36], "O107": [4.12, 2.75, 3.84], "Mo108": [4.34, 6.1, 3.84]}}, "gap_in_hse06_ev": 5.19, "gap_in_r2scan_ev": 3.9, "levels": [{"charges": "+2/+1", "above_valence_edge_in_hse06_ev": 2.24, "below_conduction_edge_in_hse06_ev": 2.96, "above_valence_edge_in_r2scan_ev": 1.58}, {"charges": "+1/0", "above_valence_edge_in_hse06_ev": 3.75, "below_conduction_edge_in_hse06_ev": 1.44, "above_valence_edge_in_r2scan_ev": 2.98}, {"charges": "0/−1", "above_valence_edge_in_hse06_ev": 4.57, "below_conduction_edge_in_hse06_ev": 0.62, "above_valence_edge_in_r2scan_ev": 3.4, "notes_on_hse06": ["Here a carrier lies mainly on the film's atoms beyond the defect's first neighbours at charge −1, in a trap that the film has anyway or that the defect made."]}], "vertical_levels": [{"from_charge": "+2", "to_charge": "+1", "above_valence_edge_in_hse06_ev": 3.38, "below_conduction_edge_in_hse06_ev": 1.82}, {"from_charge": "+1", "to_charge": "+2", "above_valence_edge_in_hse06_ev": 1.03, "below_conduction_edge_in_hse06_ev": 4.16}, {"from_charge": "+1", "to_charge": "0", "above_valence_edge_in_hse06_ev": 4.89, "below_conduction_edge_in_hse06_ev": 0.3}, {"from_charge": "0", "to_charge": "+1", "above_valence_edge_in_hse06_ev": 2.62, "below_conduction_edge_in_hse06_ev": 2.57}], "u_by_charge_in_hse06_ev": {"+1": 1.52}, "states_in_hse06": [{"charge": "+2", "unpaired_electrons": 0, "lowest_of_the_charges_tried_at_fermi_levels": "below 2.24 eV", "formation_energy_in_r2scan_ev": -4.12, "correction_included_in_hse06_ev": 1.33, "bonds_of_the_added_Mo": "O at 1.74, O at 1.74, O at 1.79, O at 1.81, O at 2.23 Å", "unpaired_electrons_tried_in_either_method": [0], "starts": {"HSE06": 1, "r²SCAN": 7}, "largest_force_ev_per_angstrom": 0.042, "relaxed_positions_of_atoms_that_moved_over_0.15_angstrom": {"Ge9": [7.23, 5.67, 4.54], "Ge11": [6.61, 3.88, 6.99], "Ge12": [1.45, 4.44, 3.52], "Ge15": [0.16, 2.55, 1.38], "Ge16": [8.83, 4.91, 8.93], "Ge21": [4.23, 7.93, 0.99], "Ge35": [7.51, 8.64, 0.7], "O37": [3.26, 3.56, 10.06], "O38": [3.1, 5.19, 3.2], "O40": [9.05, 6.57, 8.47], "O41": [1.15, 5.84, 1.23], "O43": [11.45, 3.5, 0.31], "O45": [10.38, 10.19, 7.26], "O46": [8.27, 7.54, 11.08], "O47": [8.2, 8.76, 5.07], "O48": [11.65, 1.44, 2.33], "O49": [7.17, 4.52, 8.48], "O50": [7.67, 4.49, 5.7], "O51": [5.07, 4.55, 6.49], "O55": [3.57, 6.62, 0.06], "O58": [3.09, 9.22, 1.21], "O60": [2.85, 5.55, 8.03], "O62": [8.6, 6.26, 3.7], "O67": [8.12, 8.68, 2.3], "O68": [6.13, 7.07, 4.92], "O70": [0.48, 10.05, 4.52], "O71": [5.78, 9.46, 6.56], "O72": [3.65, 6.52, 5.47], "O73": [4.35, 7.49, 2.79], "O75": [5.83, 5.1, 3.54], "O77": [9.87, 3.88, 7.97], "O85": [7.41, 10.23, 0.01], "O86": [5.89, 7.98, 0.63], "O88": [5.87, 9.76, 3.77], "O89": [8.99, 0.77, 2.46], "O91": [9.54, 1.09, 7.07], "O92": [7.37, 1.5, 0.44], "O95": [3.24, 8.42, 7.48], "O96": [8.98, 4.85, 10.66], "O98": [2.02, 10.86, 6.69], "O101": [10.64, 5.99, 1.47], "O103": [10.7, 10.42, 2.24], "O106": [8.97, 3.64, 1.75]}}, {"charge": "+1", "unpaired_electrons": 1, "carriers": "on or beside the defect", "lowest_of_the_charges_tried_at_fermi_levels": "above 2.24 eV and below 3.75 eV", "formation_energy_in_r2scan_ev": -2.54, "correction_included_in_hse06_ev": 0.37, "bonds_of_the_added_Mo": "O at 1.81, O at 1.82, O at 1.83, O at 1.85, O at 2.22 Å", "atoms_with_most_spin": [{"atom": "Mo108", "spin": 0.75}], "unpaired_electrons_tried_in_either_method": [1], "starts": {"HSE06": 1, "r²SCAN": 8}, "largest_force_ev_per_angstrom": 0.021, "relaxed_positions_of_atoms_that_moved_over_0.15_angstrom": {"Ge9": [7.25, 5.64, 4.57], "Ge21": [4.22, 7.83, 1.05], "O38": [2.98, 5.46, 3.09], "O43": [11.36, 3.35, 0.51], "O47": [8.23, 8.82, 4.98], "O48": [11.82, 1.26, 2.41], "O50": [7.68, 4.51, 5.79], "O51": [5.06, 4.53, 6.59], "O68": [6.18, 7.08, 4.96], "O72": [3.63, 6.51, 5.51], "O75": [5.91, 5.06, 3.56], "O89": [9.1, 0.95, 2.5], "O96": [9.31, 4.92, 10.54], "O106": [8.76, 3.76, 1.58]}}, {"charge": "0", "unpaired_electrons": 2, "carriers": "on or beside the defect", "lowest_of_the_charges_tried_at_fermi_levels": "above 3.75 eV and below 4.57 eV", "formation_energy_in_r2scan_ev": 0.44, "bonds_of_the_added_Mo": "O at 1.86, O at 1.90, O at 1.91, O at 1.92, O at 2.20 Å", "atoms_with_most_spin": [{"atom": "Mo108", "spin": 1.52}, {"atom": "O38", "spin": 0.12, "from_the_added_atom_angstrom": 1.9, "bonds": "Ge at 1.71, Mo at 1.92 Å"}], "unpaired_electrons_tried_in_either_method": [0, 2], "starts": {"HSE06": 1, "r²SCAN": 10}, "largest_force_ev_per_angstrom": 0.009, "relaxed_positions_of_atoms_that_moved_over_0.15_angstrom": {"Ge21": [4.18, 7.79, 1.04], "O38": [2.96, 5.57, 2.95], "O58": [3.04, 9.14, 1.14], "O60": [2.83, 5.74, 8.24], "O62": [8.71, 6.19, 3.97], "O67": [7.95, 8.26, 2.2], "O72": [3.5, 6.29, 5.54], "O73": [4.66, 7.61, 2.7], "O75": [5.93, 4.98, 3.71], "Mo108": [4.49, 6.21, 3.92]}}, {"charge": "−1", "unpaired_electrons": 1, "carriers": "some trapped elsewhere in the film", "lowest_of_the_charges_tried_at_fermi_levels": "above 4.57 eV", "formation_energy_in_r2scan_ev": 3.84, "correction_included_in_hse06_ev": 0.3, "bonds_of_the_added_Mo": "O at 1.65, O at 1.90, O at 1.95, O at 1.95, O at 2.03 Å", "atoms_with_most_spin": [{"atom": "Mo108", "spin": 0.81}], "trapped_pairs": [{"what": "a pair of electrons", "mainly_on": [{"atom": "Ge9", "share": 0.47, "from_the_added_atom_angstrom": 3.7, "bonds": "O at 1.84, O at 1.85, O at 2.27 Å"}, {"atom": "O50", "share": 0.16, "from_the_added_atom_angstrom": 3.5, "bonds": "Ge at 1.73, Ge at 1.84 Å"}, {"atom": "O62", "share": 0.15, "from_the_added_atom_angstrom": 3.8, "bonds": "Ge at 1.72, Ge at 1.85 Å"}]}], "other_minima": [{"uncorrected_energy_over_this_in_hse06_ev": 0.51, "unpaired_electrons": 1, "carriers": "on or beside the defect"}, {"uncorrected_energy_over_this_in_hse06_ev": 1.31, "unpaired_electrons": 1, "carriers": "some spread over the cell"}], "unpaired_electrons_tried_in_either_method": [1, 3], "starts": {"HSE06": 3, "r²SCAN": 11}, "largest_force_ev_per_angstrom": 0.033, "relaxed_positions_of_atoms_that_moved_over_0.15_angstrom": {"Ge4": [4.24, 5.75, 7.17], "Ge9": [7.84, 6.27, 5.83], "Ge11": [6.61, 3.85, 7.34], "Ge16": [9.13, 4.87, 8.94], "Ge17": [4.61, 11.21, 3.82], "Ge18": [4.96, 8.67, 7.59], "Ge20": [6.38, 8.94, 4.81], "Ge21": [4.18, 7.78, 1.04], "Ge35": [7.36, 8.34, 0.49], "O37": [3.25, 3.51, 10.03], "O38": [2.99, 5.7, 3.06], "O40": [9.38, 6.52, 8.41], "O43": [11.23, 3.2, 0.93], "O44": [4.65, 0.41, 2.53], "O47": [8.11, 9.0, 4.68], "O49": [7.46, 4.45, 8.75], "O50": [7.18, 4.55, 5.87], "O51": [4.97, 4.27, 7.7], "O58": [3.04, 9.13, 1.16], "O62": [8.58, 6.21, 4.13], "O63": [5.26, 9.48, 9.09], "O67": [7.99, 8.16, 2.08], "O68": [6.02, 7.22, 4.86], "O71": [5.79, 9.56, 6.34], "O72": [3.88, 5.71, 5.5], "O73": [4.72, 7.59, 2.66], "O75": [5.77, 4.93, 3.13], "O85": [7.46, 9.98, -0.14], "O86": [5.7, 7.93, 0.18], "O88": [5.81, 10.0, 3.55], "O89": [9.28, 1.27, 2.56], "O96": [9.78, 4.85, 10.54], "Mo108": [4.75, 6.06, 3.79]}}]}